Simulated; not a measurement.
{"formula": "ScVTe2O8", "space_group": "P2_1/c", "property": "one free layer's structure and bands, and the energy to peel it off the crystal", "method": {"name": "r²SCAN+rVV10, with HSE06 for the gap that is marked so", "program": "dft", "known_error": "In our tests its exfoliation energies lay within the wide scatter of measurements for three crystals and 35% under the one measurement for a fourth, the gaps of 11 monolayers were on average a fifth narrower than tunnelling spectra give on a substrate (which itself narrows them), and the ionisation energies of three dichalcogenides were within 0.15 eV of the usual values on a substrate, so that with the narrow gaps their affinities came out 0.4 to 0.6 eV too large, while wide-gap BN's ionisation energy was 1.5 eV too small. Those tests were all without HSE06."}, "notes": ["X lies along the layer's a, and Y along its b.", "Here k is in the reciprocal vectors of the layer's cell.", "The layer's other figures leave out spin–orbit coupling.", "The shortest contact between the crystal's layers is Te–O.", "The layer was relaxed with about 14 Å of vacuum between its images, keeping its symmetry, and wasn't tested for distortions or unstable vibrations. Its cell is converged to about 0.3% by its stress, with any steps made between relaxations in fixed cells.", "The space group and the ground state are the bulk crystal's, as are the sizes of the errors in the later notes, though their warnings about the method hold for the layer too.", "The remaining notes are on the crystal's structure and ground state.", "In our tests on thirteen oxides of pentavalent V, the gap in r²SCAN was from 13% narrower than the measured one to 30% wider, and more often wider."], "caution": "Some of these results are doubtful; see the notes after them.", "structure": {"free_layer": {"layer_group_in_its_standard_setting": "p2_1/b11", "cell": {"a": 5.048, "b": 17.936, "gamma": 90.0}, "columns": ["element", "x", "y", "height_Å"], "atoms": [["Sc", 0.7024, 0.1696, -0.144], ["Sc", 0.7976, 0.6696, -0.144], ["Sc", 0.2024, 0.3304, 0.144], ["Sc", 0.2976, 0.8304, 0.144], ["V", 0.6789, 0.381, -2.02], ["V", 0.8211, 0.881, -2.02], ["V", 0.1789, 0.119, 2.02], ["V", 0.3211, 0.619, 2.02], ["Te", 0.2149, 0.2208, -2.513], ["Te", 0.2851, 0.7208, -2.513], ["Te", 0.1526, 0.037, -1.432], ["Te", 0.3474, 0.537, -1.432], ["Te", 0.6526, 0.463, 1.432], ["Te", 0.8474, 0.963, 1.432], ["Te", 0.7149, 0.2792, 2.513], ["Te", 0.7851, 0.7792, 2.513], ["O", 0.6515, 0.845, -3.206], ["O", 0.8485, 0.345, -3.206], ["O", 0.0586, 0.1185, -2.588], ["O", 0.4414, 0.6185, -2.588], ["O", 0.5659, 0.4729, -2.493], ["O", 0.9341, 0.9729, -2.493], ["O", 0.5284, 0.1784, -1.926], ["O", 0.9716, 0.6784, -1.926], ["O", 0.1029, 0.8243, -1.753], ["O", 0.3971, 0.3242, -1.753], ["O", 0.0413, 0.2337, -0.836], ["O", 0.4587, 0.7337, -0.836], ["O", 0.6231, 0.8879, -0.625], ["O", 0.8769, 0.3879, -0.625], ["O", 0.6217, 0.5633, -0.234], ["O", 0.8783, 0.0633, -0.234], ["O", 0.1217, 0.9367, 0.234], ["O", 0.3783, 0.4367, 0.234], ["O", 0.1231, 0.6121, 0.625], ["O", 0.3769, 0.1121, 0.625], ["O", 0.5413, 0.2663, 0.836], ["O", 0.9587, 0.7663, 0.836], ["O", 0.6029, 0.6757, 1.753], ["O", 0.8971, 0.1758, 1.753], ["O", 0.0284, 0.3216, 1.926], ["O", 0.4716, 0.8216, 1.926], ["O", 0.0659, 0.0271, 2.493], ["O", 0.4341, 0.5271, 2.493], ["O", 0.5586, 0.3815, 2.588], ["O", 0.9414, 0.8815, 2.588], ["O", 0.1515, 0.655, 3.206], ["O", 0.3485, 0.155, 3.206]], "relaxed_in": "r²SCAN+rVV10"}, "bulk_crystal": {"cell": {"a": 7.786, "b": 5.072, "c": 17.851, "beta": 112.03}, "sites": [["Sc", "4e", 0.0205, 0.2278, 0.1745], ["V", "4e", 0.2891, 0.2091, 0.4273], ["Te", "4e", 0.2059, 0.6551, 0.0663], ["Te", "4e", 0.3505, 0.7389, 0.2798], ["O", "4e", 0.0309, 0.0986, 0.5708], ["O", "4e", 0.1043, 0.0877, 0.904], ["O", "4e", 0.1152, 0.5641, 0.2521], ["O", "4e", 0.2426, 0.5656, 0.8614], ["O", "4e", 0.2621, 0.0359, 0.2156], ["O", "4e", 0.3424, 0.0926, 0.5295], ["O", "4e", 0.3633, 0.5705, 0.1763], ["O", "4e", 0.46, 0.1262, 0.919]], "relaxed_in": "r²SCAN+rVV10", "starting_structure": "a calculated one from the Materials Project"}}, "values": {"exfoliation_energy_meV_per_Å2": 35.1, "exfoliation_energy_meV_per_atom": 66, "layer_band_gap_eV": 3.58, "layer_gap_is_direct": null, "layer_least_direct_gap_eV": 3.59, "layer_least_direct_gap_at": "a point 0.7 of the way from Γ to Y", "layer_band_gap_hse06_eV": 4.62, "layer_band_gap_with_spin_orbit_eV": 3.57, "layer_ionisation_energy_eV": 7.6, "layer_electron_affinity_eV": 4.02, "layer_magnetic_order": "none", "layer_thickness_between_outermost_nuclei_Å": 6.41, "layer_strain_when_freed_percent": {"least": -0.5, "greatest": 0.5}, "layer_spacing_in_the_crystal_Å": 7.22, "shortest_contact_between_layers_Å": 2.66}, "ground_state": {"method": "r²SCAN+rVV10", "program": "dft", "energy_above_hull_meV_per_atom": 0, "magnetic_order": "none"}, "notes_on_the_results": {"notes": ["The layer's gap comes out indirect, with its valence top at a point near k = (0.3, 0.23) and its conduction bottom at Γ, but by under 0.1 eV, too little for the method to settle.", "In HSE06, by the DFT code, at the same positions and without spin–orbit coupling, the layer's gap is 4.62 eV, direct or nearly so. The crystal's gap in HSE06 is 3.99 eV.", "In the DFT code's r²SCAN+rVV10, the layer's gap is 3.57 eV with spin–orbit coupling and 3.58 eV without."]}, "run_times": {"this_property": ["r²SCAN+rVV10 single point, 13 runs (48 atoms): from 15 s to 23 s (both of those: 40 k-points) on 16 vCPUs (AMD EPYC), summing to 3.8 min.", "r²SCAN+rVV10 relaxation in a fixed cell, 4 runs (48 atoms, 10 k-points, cell with vacuum): from 40 s (7 steps) to 62 s (11 steps) on 16 vCPUs (AMD EPYC), summing to 3.1 min.", "r²SCAN+rVV10 single point with band energies, 6 runs (48 atoms, cell with vacuum): from 49 s (6 k-points, bands at 27 k-points) to 68 s (10 k-points, bands at 37 k-points) on 16 vCPUs (AMD EPYC), summing to 5.7 min.", "HSE06 single point with band energies (48 atoms, 4 k-points, bands at 4 k-points, cell with vacuum): 1.8 min on 32 vCPUs (AMD EPYC).", "HSE06 single point with band energies (48 atoms, 8 k-points, bands at 4 k-points): 49 s on 16 vCPUs (AMD EPYC).", "r²SCAN+rVV10+SOC single point with band energies (48 atoms, 4 k-points, bands at 16 k-points, cell with vacuum): 90 s on 16 vCPUs (AMD EPYC).", "Together these used 4.9 vCPU-hours."]}}